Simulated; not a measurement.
{"material": "amorphous Al₀.₉Sc₀.₁O₁.₅ on Ge", "family": "amorphous insulators on silicon, germanium and other cubic channels", "design": {"channel": "Ge", "host": "Al", "guest": "Sc", "share": 0.1, "nitrogen": 0}, "what": "one periodic stack of amorphous Al₀.₉Sc₀.₁O₁.₅ and Ge(001), with two interfaces", "formula": "Al54Sc6Ge88O106", "method": "A stack is periodic, with two abrupt interfaces on Ge(001), and has no native oxide, interlayer, hydrogen or fixed charge. The insulator has just enough extra anions to take the electrons of the faces' cut bonds. The insulator was melted and quenched between the faces by the learned potential PET-MAD, with every mass set to 25 u, under restraints that keep the channel whole, its back bonds free of anions, the anions apart and the film unpolarised. Then r²SCAN relaxed it for up to about eight steps at one k-point, with the channel's inner planes held, and lined up the two sides by the potentials at their atoms. The insulator's edges are medians over 6 cells of the glass alone, which PET-MAD quenched and r²SCAN relaxed. They are from PBE0 with 1/ε∞ of exact exchange, in one snapshot of PET-MAD's zero-point and 300 K vibrations. The channel's edges are HSE06's at r²SCAN's lattice, with the valence edge raised as spin–orbit coupling raises r²SCAN's. The code is our DFT code, but for the channel's lattice and spin–orbit shift and the glass's ε∞, which are VASP's.", "check_against_measurements": {"summary": "This method failed its check, against internal photoemission from one group on 12 channels and photoemission from seven groups on silicon. Between channels, a change in the insulator's conduction edge over the channel's valence edge was 0.68 eV off (root mean square), where 0.5 was allowed and predicting no change gives 0.70. A change of insulator was 0.69 eV off for electrons, against 0.64, and 0.87 for holes, against 0.92. Without silica, both were about twice as far off as predicting no change. Against internal photoemission, the conduction edges of insulators other than silica lay 0.5 eV too low on silicon, on average, and 0.5 eV too high on germanium. Barriers for holes were 0.7 eV too high on average, and Al₂O₃'s and HfO₂'s on silicon 0.9 to 2.3 eV too high. Nine of the alloy channels weren't compared, SiGe among them. The channel's gap, which the barrier for electrons subtracts, is unchecked, as are the density, the permittivity and the bonds.", "properties": {}}, "caveats": ["The potential feels no long-range field, and it sets where the ions near the interface end up, and so the interface's dipole. Melting eight pairs again in r²SCAN moved their mean barriers by up to 0.7 eV, and the standard errors leave that out.", "A stack has a gap if r²SCAN gives it over 0.3 eV at its one k-point. The others are averaged in, and the mean is unsound if they are the majority.", "By our own rule, a cell is partly crystallised if its cations' strongest Bragg peak is over half a perfect crystal's. Glassy ones have 0.15 to 0.4 of it, and some lie between.", "The hybrid's gaps of these glasses can miss those of real films by about 2 eV either way. Silica's is 9.9 eV against a measured 8.9 (Afanas'ev and Stesmans, 2000)."], "against_photoemission": "This very pair wasn't compared. In the check's Al₂O₃ on Ge, the insulator's conduction edge over the channel's valence edge is 0.58 eV above one group's measured value, and the barrier for holes is 0.48 eV above what follows from that group's gap of the insulator. This design may miss by another amount.", "this_stack": {"electron_barrier_ev": 3.112, "hole_barrier_ev": 3.271, "r2scan_gap_at_one_k_point_ev": 0.793}, "mean_of_all_stacks": {"electron_barrier_ev": 2.637, "hole_barrier_ev": 3.746, "percent_with_a_gap": 90.0}, "partly_crystallised": false, "strongest_bragg_peak_of_the_cations": 0.138, "mean_atom_of_the_channel_faces": {"bonds_to_insulator_anions": 2.0, "bonds_to_insulator_cations": 0.125, "bonds_along_the_face": 0.0, "share_with_under_four_bonds": 0.0}, "largest_force_left_ev_angstrom": 0.107, "quench_ps": 13.8, "structure_from_learned_potential": {"lattice_angstrom": [[11.361, 0.0, 0.0], [0.0, 11.361, 0.0], [0.0, 0.0, 31.235]], "sites_fractional": [["Ge", 0.0406, 0.0327, 0.4647], ["Ge", 0.2506, 0.2366, 0.4437], ["Ge", 0.038, 0.5047, 0.4551], ["Ge", 0.2345, 0.7257, 0.4531], ["Ge", 0.5189, 0.9874, 0.455], ["Ge", 0.7206, 0.2079, 0.466], ["Ge", 0.519, 0.5288, 0.4538], ["Ge", 0.7438, 0.7219, 0.4464], ["Ge", 0.1329, 0.3752, 0.4039], ["Ge", 0.3833, 0.1078, 0.4076], ["Ge", 0.1222, 0.8762, 0.4143], ["Ge", 0.3771, 0.6267, 0.4066], ["Ge", 0.6235, 0.3634, 0.4165], ["Ge", 0.8793, 0.1206, 0.4178], ["Ge", 0.6338, 0.8667, 0.4055], ["Ge", 0.8862, 0.6042, 0.4091], ["Ge", 0.9949, 0.2484, 0.3658], ["Ge", 0.2473, 0.9916, 0.3645], ["Ge", 0.9982, 0.7498, 0.3663], ["Ge", 0.2548, 0.5021, 0.3616], ["Ge", 0.5012, 0.2483, 0.3656], ["Ge", 0.7571, 0.0042, 0.3656], ["Ge", 0.4995, 0.7516, 0.3622], ["Ge", 0.7479, 0.4889, 0.3661], ["Ge", 0.125, 0.125, 0.3183], ["Ge", 0.375, 0.375, 0.3183], ["Ge", 0.125, 0.625, 0.3183], ["Ge", 0.375, 0.875, 0.3183], ["Ge", 0.625, 0.125, 0.3183], ["Ge", 0.875, 0.375, 0.3183], ["Ge", 0.625, 0.625, 0.3183], ["Ge", 0.875, 0.875, 0.3183], ["Ge", 0.0, 0.0, 0.2728], ["Ge", 0.25, 0.25, 0.2728], ["Ge", 0.0, 0.5, 0.2728], ["Ge", 0.25, 0.75, 0.2728], ["Ge", 0.5, 0.0, 0.2728], ["Ge", 0.75, 0.25, 0.2728], ["Ge", 0.5, 0.5, 0.2728], ["Ge", 0.75, 0.75, 0.2728], ["Ge", 0.125, 0.375, 0.2273], ["Ge", 0.375, 0.125, 0.2273], ["Ge", 0.125, 0.875, 0.2273], ["Ge", 0.375, 0.625, 0.2273], ["Ge", 0.625, 0.375, 0.2273], ["Ge", 0.875, 0.125, 0.2273], ["Ge", 0.625, 0.875, 0.2273], ["Ge", 0.875, 0.625, 0.2273], ["Ge", 0.0, 0.25, 0.1819], ["Ge", 0.25, 0.0, 0.1819], ["Ge", 0.0, 0.75, 0.1819], ["Ge", 0.25, 0.5, 0.1819], ["Ge", 0.5, 0.25, 0.1819], ["Ge", 0.75, 0.0, 0.1819], ["Ge", 0.5, 0.75, 0.1819], ["Ge", 0.75, 0.5, 0.1819], ["Ge", 0.125, 0.125, 0.1364], ["Ge", 0.375, 0.375, 0.1364], ["Ge", 0.125, 0.625, 0.1364], ["Ge", 0.375, 0.875, 0.1364], ["Ge", 0.625, 0.125, 0.1364], ["Ge", 0.875, 0.375, 0.1364], ["Ge", 0.625, 0.625, 0.1364], ["Ge", 0.875, 0.875, 0.1364], ["Ge", 0.003, 0.9965, 0.0922], ["Ge", 0.2448, 0.2558, 0.0936], ["Ge", 0.993, 0.5051, 0.0877], ["Ge", 0.2482, 0.7497, 0.0918], ["Ge", 0.5068, 0.0005, 0.0895], ["Ge", 0.7529, 0.2501, 0.0872], ["Ge", 0.5063, 0.5012, 0.0888], ["Ge", 0.7458, 0.7559, 0.0874], ["Ge", 0.124, 0.3743, 0.0456], ["Ge", 0.3783, 0.1373, 0.0528], ["Ge", 0.1268, 0.8747, 0.0467], ["Ge", 0.3798, 0.6373, 0.0463], ["Ge", 0.6352, 0.3836, 0.04], ["Ge", 0.8928, 0.1238, 0.0448], ["Ge", 0.6321, 0.8896, 0.0363], ["Ge", 0.8693, 0.6343, 0.0403], ["Ge", 0.0456, 0.2169, 0.9992], ["Ge", 0.2545, 0.0152, 0.0097], ["Ge", 0.9989, 0.7657, 0.9965], ["Ge", 0.2718, 0.4839, 0.0056], ["Ge", 0.4826, 0.2669, 0.0038], ["Ge", 0.8011, 0.9877, 0.9919], ["Ge", 0.4562, 0.8042, 0.9989], ["Ge", 0.7388, 0.5248, 0.9893], ["O", 0.2706, 0.6626, 0.6306], ["Al", 0.0838, 0.34, 0.7731], ["O", 0.5315, 0.8707, 0.6576], ["O", 0.7968, 0.06, 0.9388], ["Al", 0.5804, 0.8427, 0.8642], ["O", 0.7588, 0.2279, 0.801], ["Al", 0.8181, 0.2634, 0.5658], ["O", 0.2307, 0.5201, 0.9533], ["O", 0.4999, 0.3687, 0.6648], ["Sc", 0.0239, 0.6471, 0.847], ["O", 0.4447, 0.5113, 0.504], ["O", 0.8962, 0.8717, 0.9756], ["Al", 0.8682, 0.9024, 0.8343], ["Al", 0.3552, 0.3882, 0.5241], ["O", 0.97, 0.2505, 0.9529], ["O", 0.2332, 0.6289, 0.7758], ["O", 0.3746, 0.373, 0.9804], ["O", 0.1451, 0.8683, 0.64], ["Al", 0.5227, 0.6326, 0.9205], ["Al", 0.1993, 0.2326, 0.6188], ["O", 0.81, 0.8326, 0.7869], ["Al", 0.3388, 0.2016, 0.7687], ["Al", 0.6843, 0.0298, 0.8993], ["Al", 0.9816, 0.6827, 0.5971], ["Al", 0.7752, 0.8698, 0.6059], ["Al", 0.092, 0.5693, 0.7566], ["Al", 0.7253, 0.5767, 0.8574], ["Al", 0.7804, 0.3452, 0.6587], ["O", 0.9418, 0.2836, 0.7668], ["O", 0.3013, 0.7713, 0.4997], ["O", 0.7028, 0.3091, 0.7078], ["Al", 0.6975, 0.2897, 0.8498], ["Al", 0.4299, 0.3432, 0.8405], ["Al", 0.4074, 0.9078, 0.6902], ["O", 0.9301, 0.8422, 0.6023], ["O", 0.5555, 0.9427, 0.9102], ["Al", 0.4866, 0.1763, 0.9097], ["Al", 0.2511, 0.9518, 0.6126], ["O", 0.8642, 0.626, 0.8744], ["O", 0.5072, 0.7013, 0.557], ["Al", 0.9274, 0.1457, 0.9153], ["O", 0.3485, 0.0088, 0.652], ["O", 0.9404, 0.8551, 0.6966], ["O", 0.2352, 0.4502, 0.55], ["O", 0.1031, 0.2726, 0.5731], ["O", 0.9121, 0.267, 0.6641], ["O", 0.9515, 0.647, 0.7652], ["O", 0.2263, 0.8753, 0.9088], ["Al", 0.8003, 0.2427, 0.7472], ["O", 0.1748, 0.0761, 0.5935], ["Al", 0.1773, 0.7314, 0.6662], ["O", 0.9163, 0.0364, 0.8094], ["Al", 0.0527, 0.1221, 0.5613], ["O", 0.904, 0.1393, 0.5786], ["Al", 0.5545, 0.2522, 0.6995], ["O", 0.5606, 0.1179, 0.6692], ["O", 0.4383, 0.3183, 0.8978], ["O", 0.0164, 0.6749, 0.6511], ["O", 0.3587, 0.2208, 0.6181], ["O", 0.1468, 0.1473, 0.4701], ["O", 0.403, 0.5508, 0.904], ["O", 0.0837, 0.442, 0.7241], ["O", 0.2203, 0.338, 0.8931], ["Sc", 0.225, 0.1628, 0.8684], ["O", 0.0656, 0.0832, 0.7397], ["O", 0.4887, 0.9315, 0.7367], ["Al", 0.0121, 0.1662, 0.695], ["O", 0.1738, 0.0173, 0.8345], ["O", 0.7972, 0.778, 0.4936], ["Al", 0.3352, 0.7192, 0.8333], ["Al", 0.6289, 0.877, 0.7616], ["O", 0.5464, 0.6136, 0.6702], ["Al", 0.9575, 0.702, 0.7039], ["O", 0.6212, 0.5888, 0.9612], ["O", 0.2501, 0.404, 0.6352], ["O", 0.6175, 0.6828, 0.877], ["O", 0.7085, 0.7363, 0.622], ["O", 0.1632, 0.1189, 0.9822], ["Al", 0.41, 0.3702, 0.6169], ["O", 0.9852, 0.0593, 0.6521], ["O", 0.8542, 0.1218, 0.7182], ["O", 0.3648, 0.0786, 0.9014], ["O", 0.4191, 0.5352, 0.6037], ["O", 0.4193, 0.8121, 0.8693], ["Al", 0.4125, 0.9452, 0.7854], ["O", 0.8608, 0.2136, 0.8715], ["O", 0.082, 0.5634, 0.5834], ["Sc", 0.7018, 0.7105, 0.5412], ["Al", 0.8525, 0.1322, 0.634], ["O", 0.2194, 0.287, 0.7501], ["Al", 0.7918, 0.6842, 0.7649], ["O", 0.3184, 0.8274, 0.7926], ["O", 0.7632, 0.4944, 0.6412], ["O", 0.4418, 0.6271, 0.8091], ["O", 0.3573, 0.2073, 0.8252], ["O", 0.363, 0.9304, 0.9777], ["O", 0.0861, 0.7142, 0.9554], ["O", 0.626, 0.0794, 0.4863], ["Al", 0.9977, 0.9081, 0.6484], ["Sc", 0.4528, 0.7151, 0.6232], ["O", 0.3488, 0.8576, 0.5847], ["O", 0.3144, 0.4296, 0.8178], ["O", 0.3057, 0.0479, 0.7657], ["O", 0.3194, 0.4815, 0.7138], ["O", 0.6649, 0.5294, 0.5577], ["O", 0.7199, 0.5811, 0.8016], ["Sc", 0.2372, 0.6912, 0.9239], ["O", 0.1303, 0.622, 0.4718], ["Al", 0.4057, 0.8103, 0.5359], ["Al", 0.7969, 0.5081, 0.5848], ["Al", 0.5735, 0.6028, 0.7823], ["O", 0.1021, 0.8699, 0.7657], ["O", 0.738, 0.9161, 0.8656], ["Al", 0.5126, 0.5257, 0.5573], ["O", 0.2979, 0.8018, 0.7013], ["O", 0.6296, 0.7249, 0.7546], ["O", 0.6243, 0.1648, 0.881], ["O", 0.0844, 0.2627, 0.828], ["Al", 0.4562, 0.1024, 0.6259], ["O", 0.7576, 0.9982, 0.6373], ["O", 0.8039, 0.655, 0.7064], ["Al", 0.6002, 0.0013, 0.5402], ["O", 0.6979, 0.8927, 0.5579], ["O", 0.048, 0.0621, 0.9005], ["Al", 0.641, 0.9799, 0.6756], ["O", 0.2032, 0.6714, 0.8616], ["O", 0.8592, 0.6398, 0.5675], ["O", 0.4652, 0.2336, 0.7418], ["O", 0.08, 0.4803, 0.8048], ["O", 0.5285, 0.0707, 0.5796], ["Al", 0.9195, 0.1945, 0.8187], ["O", 0.0346, 0.4877, 0.8837], ["O", 0.1165, 0.6851, 0.7158], ["O", 0.8532, 0.4819, 0.9561], ["O", 0.6271, 0.6342, 0.4727], ["O", 0.5076, 0.4993, 0.7497], ["O", 0.5327, 0.1758, 0.9634], ["Al", 0.2068, 0.3732, 0.6978], ["O", 0.7605, 0.4289, 0.8747], ["Al", 0.2374, 0.534, 0.6002], ["O", 0.0231, 0.0215, 0.5195], ["Al", 0.89, 0.4839, 0.9024], ["Al", 0.136, 0.404, 0.8523], ["O", 0.9966, 0.8341, 0.857], ["O", 0.7386, 0.2501, 0.6154], ["O", 0.4337, 0.7446, 0.9469], ["Al", 0.1074, 0.9338, 0.8773], ["O", 0.1445, 0.2388, 0.6722], ["O", 0.494, 0.9182, 0.5077], ["Al", 0.4678, 0.4978, 0.696], ["Al", 0.3528, 0.521, 0.7741], ["Al", 0.1533, 0.0096, 0.7779], ["O", 0.8965, 0.3963, 0.5724], ["O", 0.3424, 0.2939, 0.4826], ["Al", 0.7022, 0.6325, 0.6639], ["Al", 0.0616, 0.4217, 0.5543], ["O", 0.7133, 0.9493, 0.7236], ["O", 0.014, 0.4233, 0.5005], ["O", 0.5534, 0.9123, 0.8116], ["Sc", 0.9045, 0.9707, 0.7449], ["O", 0.7523, 0.2588, 0.5164], ["Al", 0.3816, 0.922, 0.9124], ["Al", 0.3339, 0.4182, 0.9218], ["O", 0.5752, 0.3694, 0.8295], ["O", 0.4666, 0.365, 0.5627], ["Al", 0.2173, 0.7748, 0.7519]]}, "structure_after_r2scan": {"lattice_angstrom": [[11.361, 0.0, 0.0], [0.0, 11.361, 0.0], [0.0, 0.0, 31.235]], "sites_fractional": [["Ge", 0.036, 0.0343, 0.4638], ["Ge", 0.249, 0.2349, 0.444], ["Ge", 0.0361, 0.5054, 0.4542], ["Ge", 0.2318, 0.7267, 0.4519], ["Ge", 0.5177, 0.9898, 0.4538], ["Ge", 0.7177, 0.2111, 0.4648], ["Ge", 0.5136, 0.5287, 0.4533], ["Ge", 0.7397, 0.7211, 0.4471], ["Ge", 0.133, 0.3746, 0.4042], ["Ge", 0.3808, 0.108, 0.4072], ["Ge", 0.12, 0.8772, 0.4142], ["Ge", 0.3742, 0.6266, 0.4061], ["Ge", 0.618, 0.3631, 0.4168], ["Ge", 0.8758, 0.1215, 0.4176], ["Ge", 0.6328, 0.8662, 0.4056], ["Ge", 0.883, 0.6055, 0.4096], ["Ge", 0.9945, 0.2483, 0.3653], ["Ge", 0.2457, 0.9909, 0.3639], ["Ge", 0.997, 0.7492, 0.3658], ["Ge", 0.2532, 0.5012, 0.3609], ["Ge", 0.5, 0.2473, 0.3648], ["Ge", 0.7556, 0.004, 0.3649], ["Ge", 0.4985, 0.751, 0.3617], ["Ge", 0.7463, 0.4888, 0.3659], ["Ge", 0.125, 0.125, 0.3183], ["Ge", 0.375, 0.375, 0.3183], ["Ge", 0.125, 0.625, 0.3183], ["Ge", 0.375, 0.875, 0.3183], ["Ge", 0.625, 0.125, 0.3183], ["Ge", 0.875, 0.375, 0.3183], ["Ge", 0.625, 0.625, 0.3183], ["Ge", 0.875, 0.875, 0.3183], ["Ge", 0.0, 0.0, 0.2728], ["Ge", 0.25, 0.25, 0.2728], ["Ge", 0.0, 0.5, 0.2728], ["Ge", 0.25, 0.75, 0.2728], ["Ge", 0.5, 0.0, 0.2728], ["Ge", 0.75, 0.25, 0.2728], ["Ge", 0.5, 0.5, 0.2728], ["Ge", 0.75, 0.75, 0.2728], ["Ge", 0.125, 0.375, 0.2273], ["Ge", 0.375, 0.125, 0.2273], ["Ge", 0.125, 0.875, 0.2273], ["Ge", 0.375, 0.625, 0.2273], ["Ge", 0.625, 0.375, 0.2273], ["Ge", 0.875, 0.125, 0.2273], ["Ge", 0.625, 0.875, 0.2273], ["Ge", 0.875, 0.625, 0.2273], ["Ge", 0.0, 0.25, 0.1819], ["Ge", 0.25, 0.0, 0.1819], ["Ge", 0.0, 0.75, 0.1819], ["Ge", 0.25, 0.5, 0.1819], ["Ge", 0.5, 0.25, 0.1819], ["Ge", 0.75, 0.0, 0.1819], ["Ge", 0.5, 0.75, 0.1819], ["Ge", 0.75, 0.5, 0.1819], ["Ge", 0.125, 0.125, 0.1364], ["Ge", 0.375, 0.375, 0.1364], ["Ge", 0.125, 0.625, 0.1364], ["Ge", 0.375, 0.875, 0.1364], ["Ge", 0.625, 0.125, 0.1364], ["Ge", 0.875, 0.375, 0.1364], ["Ge", 0.625, 0.625, 0.1364], ["Ge", 0.875, 0.875, 0.1364], ["Ge", 0.0002, 0.9981, 0.0926], ["Ge", 0.2439, 0.256, 0.0941], ["Ge", 0.9915, 0.5049, 0.0882], ["Ge", 0.2471, 0.7502, 0.0924], ["Ge", 0.5055, 0.0017, 0.0901], ["Ge", 0.7502, 0.2518, 0.0879], ["Ge", 0.5048, 0.5031, 0.089], ["Ge", 0.7455, 0.756, 0.0873], ["Ge", 0.1214, 0.3736, 0.046], ["Ge", 0.3765, 0.1374, 0.053], ["Ge", 0.124, 0.8751, 0.0475], ["Ge", 0.3765, 0.6378, 0.046], ["Ge", 0.6317, 0.3839, 0.0398], ["Ge", 0.8879, 0.125, 0.0452], ["Ge", 0.6292, 0.891, 0.0361], ["Ge", 0.8681, 0.6335, 0.04], ["Ge", 0.0415, 0.2162, 0.0001], ["Ge", 0.2505, 0.0161, 0.011], ["Ge", 0.9966, 0.7675, 0.9976], ["Ge", 0.2676, 0.4847, 0.0065], ["Ge", 0.4782, 0.268, 0.0041], ["Ge", 0.7987, 0.9888, 0.9924], ["Ge", 0.4524, 0.8052, 0.9993], ["Ge", 0.7351, 0.5245, 0.9895], ["O", 0.2606, 0.6675, 0.6312], ["Al", 0.0718, 0.3453, 0.773], ["O", 0.5204, 0.8761, 0.6584], ["O", 0.7903, 0.0609, 0.9393], ["Al", 0.5707, 0.8476, 0.8644], ["O", 0.7475, 0.231, 0.8016], ["Al", 0.8097, 0.2677, 0.5652], ["O", 0.2238, 0.5204, 0.9545], ["O", 0.4882, 0.375, 0.6652], ["Sc", 0.0176, 0.6488, 0.8483], ["O", 0.4368, 0.5124, 0.5033], ["O", 0.8933, 0.8734, 0.9767], ["Al", 0.8603, 0.9053, 0.8345], ["Al", 0.3472, 0.3903, 0.5243], ["O", 0.9646, 0.2495, 0.9541], ["O", 0.2212, 0.6337, 0.7761], ["O", 0.369, 0.3737, 0.9813], ["O", 0.1343, 0.8726, 0.6392], ["Al", 0.5176, 0.6332, 0.9212], ["Al", 0.1883, 0.2379, 0.6185], ["O", 0.8038, 0.8362, 0.7872], ["Al", 0.3265, 0.2064, 0.7686], ["Al", 0.6769, 0.0336, 0.8994], ["Al", 0.9712, 0.6869, 0.5971], ["Al", 0.7634, 0.876, 0.6058], ["Al", 0.0799, 0.5746, 0.756], ["Al", 0.7176, 0.5802, 0.8572], ["Al", 0.7694, 0.3493, 0.6585], ["O", 0.9301, 0.2879, 0.7677], ["O", 0.2943, 0.777, 0.4987], ["O", 0.6917, 0.3129, 0.7078], ["Al", 0.6847, 0.2946, 0.8494], ["Al", 0.4172, 0.3469, 0.8413], ["Al", 0.3954, 0.9139, 0.6903], ["O", 0.9178, 0.8462, 0.6028], ["O", 0.5466, 0.9483, 0.9103], ["Al", 0.4777, 0.1788, 0.9096], ["Al", 0.2407, 0.9559, 0.6119], ["O", 0.8567, 0.6265, 0.8747], ["O", 0.498, 0.7067, 0.5561], ["Al", 0.9211, 0.1476, 0.9157], ["O", 0.3377, 0.0133, 0.6513], ["O", 0.9308, 0.86, 0.6966], ["O", 0.227, 0.4531, 0.5503], ["O", 0.0924, 0.277, 0.5731], ["O", 0.9004, 0.2706, 0.6641], ["O", 0.938, 0.65, 0.7628], ["O", 0.2192, 0.8776, 0.9099], ["Al", 0.789, 0.2464, 0.7476], ["O", 0.1652, 0.081, 0.5933], ["Al", 0.1661, 0.7369, 0.6663], ["O", 0.9079, 0.04, 0.8101], ["Al", 0.0434, 0.1258, 0.5608], ["O", 0.8945, 0.1429, 0.5781], ["Al", 0.5426, 0.2575, 0.6994], ["O", 0.5491, 0.1235, 0.6689], ["O", 0.4304, 0.3213, 0.8983], ["O", 0.0053, 0.6789, 0.6511], ["O", 0.3476, 0.2265, 0.618], ["O", 0.1375, 0.1523, 0.469], ["O", 0.3953, 0.5533, 0.9056], ["O", 0.072, 0.4463, 0.724], ["O", 0.2129, 0.341, 0.8935], ["Sc", 0.2121, 0.1658, 0.8691], ["O", 0.0534, 0.0872, 0.7396], ["O", 0.4748, 0.9389, 0.7371], ["Al", 0.0011, 0.1702, 0.6948], ["O", 0.1647, 0.0193, 0.835], ["O", 0.787, 0.7781, 0.4949], ["Al", 0.326, 0.725, 0.8337], ["Al", 0.613, 0.884, 0.7614], ["O", 0.5339, 0.6189, 0.6702], ["Al", 0.9453, 0.706, 0.7038], ["O", 0.6157, 0.588, 0.9618], ["O", 0.2398, 0.4101, 0.6355], ["O", 0.6097, 0.6865, 0.8774], ["O", 0.6949, 0.7416, 0.6207], ["O", 0.1585, 0.1183, 0.9833], ["Al", 0.3988, 0.3763, 0.6171], ["O", 0.9742, 0.0637, 0.652], ["O", 0.8423, 0.126, 0.7186], ["O", 0.3545, 0.0828, 0.902], ["O", 0.4078, 0.5421, 0.6028], ["O", 0.4103, 0.8161, 0.8701], ["Al", 0.3992, 0.9519, 0.786], ["O", 0.8544, 0.2164, 0.8723], ["O", 0.0733, 0.5691, 0.5831], ["Sc", 0.6914, 0.715, 0.5426], ["Al", 0.8424, 0.1367, 0.6335], ["O", 0.208, 0.2923, 0.7502], ["Al", 0.7795, 0.6907, 0.7643], ["O", 0.3085, 0.8315, 0.7928], ["O", 0.7515, 0.4987, 0.641], ["O", 0.43, 0.6296, 0.8103], ["O", 0.3461, 0.2119, 0.8253], ["O", 0.3586, 0.9307, 0.9787], ["O", 0.0823, 0.7155, 0.9562], ["O", 0.6214, 0.0843, 0.4851], ["Al", 0.9871, 0.9126, 0.6483], ["Sc", 0.4412, 0.7202, 0.6228], ["O", 0.3385, 0.862, 0.5838], ["O", 0.2991, 0.4351, 0.8196], ["O", 0.2919, 0.0534, 0.7661], ["O", 0.3077, 0.4856, 0.7146], ["O", 0.6544, 0.5339, 0.558], ["O", 0.7096, 0.5863, 0.8015], ["Sc", 0.2346, 0.6923, 0.9246], ["O", 0.1287, 0.6224, 0.4707], ["Al", 0.3979, 0.8163, 0.535], ["Al", 0.787, 0.5113, 0.5846], ["Al", 0.5621, 0.6084, 0.7831], ["O", 0.091, 0.8736, 0.7668], ["O", 0.7292, 0.9194, 0.8657], ["Al", 0.5022, 0.5306, 0.5567], ["O", 0.286, 0.8085, 0.7015], ["O", 0.6168, 0.7319, 0.756], ["O", 0.6161, 0.1688, 0.8811], ["O", 0.0771, 0.2681, 0.8279], ["Al", 0.4453, 0.1076, 0.6252], ["O", 0.7467, 0.0034, 0.6376], ["O", 0.789, 0.6641, 0.7054], ["Al", 0.5916, 0.0081, 0.5395], ["O", 0.6881, 0.8995, 0.5577], ["O", 0.0428, 0.0646, 0.9013], ["Al", 0.6298, 0.9856, 0.6758], ["O", 0.1962, 0.6748, 0.8626], ["O", 0.8495, 0.643, 0.568], ["O", 0.4529, 0.238, 0.7416], ["O", 0.0682, 0.4864, 0.8045], ["O", 0.5172, 0.0755, 0.5789], ["Al", 0.9088, 0.1984, 0.8191], ["O", 0.0292, 0.49, 0.8835], ["O", 0.1059, 0.6909, 0.7158], ["O", 0.8469, 0.4799, 0.9553], ["O", 0.6196, 0.6347, 0.4715], ["O", 0.496, 0.5062, 0.7501], ["O", 0.5248, 0.1775, 0.9631], ["Al", 0.1954, 0.3779, 0.6978], ["O", 0.7511, 0.4312, 0.8738], ["Al", 0.228, 0.5398, 0.6001], ["O", 0.0164, 0.0245, 0.5188], ["Al", 0.8831, 0.4833, 0.9014], ["Al", 0.135, 0.41, 0.8511], ["O", 0.988, 0.8367, 0.858], ["O", 0.7293, 0.2551, 0.6147], ["O", 0.4309, 0.7459, 0.9476], ["Al", 0.1, 0.9352, 0.878], ["O", 0.1334, 0.2438, 0.6721], ["O", 0.4869, 0.9242, 0.5066], ["Al", 0.4556, 0.5037, 0.6965], ["Al", 0.3403, 0.5262, 0.7749], ["Al", 0.1399, 0.0141, 0.7783], ["O", 0.8874, 0.4008, 0.572], ["O", 0.3355, 0.29, 0.4849], ["Al", 0.6894, 0.6378, 0.6628], ["Al", 0.0538, 0.4268, 0.554], ["O", 0.7005, 0.9539, 0.724], ["O", 0.0075, 0.4277, 0.5003], ["O", 0.5411, 0.9185, 0.812], ["Sc", 0.8924, 0.9745, 0.7451], ["O", 0.7477, 0.2634, 0.5151], ["Al", 0.3733, 0.9271, 0.9126], ["Al", 0.3259, 0.4199, 0.9228], ["O", 0.5619, 0.3739, 0.8297], ["O", 0.4579, 0.3706, 0.5635], ["Al", 0.2059, 0.7797, 0.7521]]}, "definitions": "The barrier for holes is the channel's valence edge less the insulator's, and that for electrons is the insulator's conduction edge less the channel's. By our own rule, the glass's valence edge passes over one filled level for every 20 anions, which in oxides usually puts it 0.2 to 0.7 eV under the highest, and with nitrogen can put it further. Its conduction edge passes over up to as many empty levels that are spread over fewer than ten atoms.", "run_times": ["r²SCAN and HSE06 on the channel's crystal in our DFT code (8 atoms): 44 s on 16 vCPUs (Intel Xeon).", "melt, quench and vibrations of the glass with PET-MAD, 6 runs (125 atoms): 1,288 to 2,532 s each on 4 vCPUs (AMD EPYC, Intel Xeon).", "r²SCAN relaxation of the glass in our DFT code, 6 runs (125 atoms): 91 to 264 s each on 16 vCPUs (AMD EPYC).", "levels of the glass in our DFT code, once with HSE06 and twice with dielectric-dependent PBE0, 6 runs (125 atoms): 146 to 462 s each on 16 vCPUs (AMD EPYC, Intel Xeon).", "melt and quench of the insulator on the channel with PET-MAD, 10 runs (254 atoms): 1,307 to 1,928 s each on 16 vCPUs (AMD EPYC).", "r²SCAN relaxation of the stack in our DFT code, 10 runs (254 atoms): 185 to 404 s each on 16 vCPUs (AMD EPYC, Intel Xeon)."]}